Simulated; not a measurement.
{"formula": "NiRu2Pt8", "space_group": "C2/m", "property": "magnetocrystalline anisotropy and orbital moments", "method": {"name": "r²SCAN with spin–orbit coupling, in the projected form, by second variation, summed by tetrahedra, without the spins' canting", "program": "dft", "known_error": "On 20 ferromagnetic metals in our tests, given their measured structures and orders, it had the measured easy direction for 16 and the anisotropy constant within a factor of two for 10, but another order can reverse its sign. r²SCAN has no unique form for spins that can tilt. On 60 random magnets with small cells, in the DFT code but with smearing, older PAW data and coarser k-meshes, the spin–orbit part in its multicollinear form, which we trust less, differed from the projected form's by a median of 21%, and had the other sign for 6."}, "notes": ["The anisotropy field is 2K/M, the magnetic hardness is √(K/μ₀M²), and the bound on the energy product is for a coercivity as large as that field.", "With so heavy an element, second variation can be a third off a self-consistent result.", "The anisotropy is for 0 K, and includes the dipolar energy. We haven't tested the orbital moments against measurements.", "An element's sites are numbered as they come in the structure.", "The remaining notes are on the crystal's structure and ground state.", "The magnetic orders were compared without spin–orbit coupling, which is strong on Ru, and can change which is lowest.", "r²SCAN can give a metal moments that are too large, or that the real one lacks, and can choose the wrong order."], "values": {"anisotropy_constant_MJ_per_m3": 0.3, "anisotropy_energy_meV_per_magnetic_atom": 0.1, "easy_axis": "[104]", "hard_axis": "[1 0 −0.82]", "direction_is_clear_of_the_k_point_error": true, "anisotropy_field_T": 2.9, "magnetic_hardness_parameter": 2.35, "bound_on_the_energy_product_kJ_per_m3": 14, "spin_magnetisation_T": 0.26, "orbital_moments_μB": {"spins along [104]": {"Ni": 0.026, "Ru": 0.036, "Pt1": 0.011, "Pt2": 0.034, "Pt3": 0.033, "Pt4": 0.044}, "spins along b": {"Ni": 0.013, "Ru": 0.036, "Pt1": 0.022, "Pt2": 0.027, "Pt3": 0.021, "Pt4": 0.022}}}, "structure": {"cell": {"a": 13.974, "b": 3.879, "c": 6.157, "beta": 105.11}, "sites": [["Ni", "2a", 0, 0, 0], ["Ru", "4i", 0.2731, 0, 0.3717], ["Pt", "4i", 0.093, 0, 0.4521], ["Pt", "4i", 0.181, 0, 0.9174], ["Pt", "4i", 0.3628, 0, 0.8111], ["Pt", "4i", 0.4529, 0, 0.2664]], "relaxed_in": "r²SCAN", "starting_structure": "a calculated one from the Alexandria database"}, "ground_state": {"method": "r²SCAN", "program": "dft", "energy_above_hull_meV_per_atom": 30, "magnetic_order": "ferromagnetic"}, "notes_on_the_results": {"notes": ["Spin–orbit coupling is added to the collinear state by second variation. In r²SCAN the spin moments within atomic spheres are Ni 1.12, Ru 0.70, Pt1 0.14, Pt2 0.16, Pt3 0.15, Pt4 0.14 μB. The magnetic atoms are taken to be those of Ni and Ru.", "The easiest direction is [104]. Spins along b cost 0.100 meV per magnetic atom more, and along [1 0 −0.82], the hardest, 0.152. The barrier between the first two is K = 0.298 MJ/m³, to within about 0.149 from the k-points and how they are summed.", "In meV per magnetic atom, the energy along b less that along [104] is made of +0.088 from spin–orbit coupling in second variation with smearing, +0.012 from removing the smearing and −0.001 from the dipolar fields between the atoms (without a sample's shape). Half the change in each element's spin–orbit energy is Ni +0.118, Ru +0.111, Pt −0.121. That splits what two elements cause together equally between them, and would add up to the first part if second order were exact.", "Orbital moments are means over a site's atoms, projected on orthogonalised (Löwdin) atomic orbitals, in second variation, and positive where parallel to the atom's spin.", "The dipolar part is summed over the spin density of the run without spin–orbit coupling. It leaves out each atom's field on itself, taking an atom to be all the points that lie nearest to it.", "In its projected form, r²SCAN sees the spin density only along the direction that is being tested, so a tilt of the spins away from that direction has no exchange field. Symmetry lets the spins cant when they lie along some of these directions. The projected form leaves out the energy of that canting, which can exceed the whole anisotropy, and reverse its sign.", "The finest k-mesh has 7,290 points. The directions' energies are summed on it by tetrahedra, which have no smearing but converge more slowly with the k-mesh. The density, the spin and orbital moments and the elements' shares have a Gaussian smearing of 0.1 eV. The PAW data and the cutoff, of 627 eV, are the defaults of the DFT code."]}, "run_times": {"this_property": ["r²SCAN single point (11 atoms, 270 k-points, spin-polarised): 46 s on 8 vCPUs (Intel Xeon).", "NumPy and SciPy, dipolar sum over the spin density: 5 s on 8 vCPUs (Intel Xeon).", "r²SCAN single point with force-theorem magnetic anisotropy, continued from the converged state, 2 runs (11 atoms, 270 k-points, spin-polarised): 5.6 min (2,160-point k-mesh for the non-self-consistent bands) and 14 min (7,290-point k-mesh for the non-self-consistent bands) on 8 vCPUs (Intel Xeon).", "Together these used 2.8 vCPU-hours."]}}